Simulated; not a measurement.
{"series": "one dangling bond's passivants (at H97, a dangling bond on Ge, backed by three Ge) in a stack of SiO₂ on Ge(001), by the passivant", "what_changes": "the passivant", "about": "These values are gathered from the members' own records, and the series may have further members that aren't given here. A pair of members is compared in the methods that have both. The methods disagree on it if two put it in opposite orders, each by more than any stated margin, and it's otherwise too close to tell if one is within that margin. Signs are counted likewise. A percentage is null where the mean size is within the margin. Agreement between methods doesn't show that they're right.", "quantities": [{"quantity": "the binding energy against the free atoms or radicals, in eV, with the Fermi level at mid-gap in Ge", "methods_and_checks": ["Plane-wave PAW DFT, with waves that fade out about a cutoff of 510 eV and end at 561, the one k-point (¼, ¼, ¼) and 0.01 eV of Gaussian smearing. The meta-GGA r²SCAN and the screened hybrid HSE06 each relaxed all the atoms, at a fixed lattice. The learned potential PET-MAD proposed the forms. Each defect is in its lowest held charge, and a group such as OH is whole unless a note says otherwise. A layer's band edges are calculated apart, in the same functional on a k-mesh, and lined up by the potential at its inner atoms. They are the bulk material's, and lack a thin layer's confinement, though a monolayer's are those of the lone sheet. A crystal's have r²SCAN's shift from spin–orbit coupling, which nothing else has, and a glass's lie in the tails of its bands. Against 10 measured activation energies of H₂'s reaction with dangling bonds and of the H's loss, with zero-point terms, HSE06 was 0.35 eV off on average (16% of their size). That missed our marks, but beat predicting no change between like cases. The others' mean misses were: HISS 0.36 eV (17%), r²SCAN 0.39 eV (18%). At the Si and Ge of a channel, its barriers counted from H₂ in the gas were on average 0.33 eV too low (21%), and its energies to free an H atom 0.48 eV too high (18%). Some of the measured barriers count from H₂ dissolved in the oxide, which could move that first error by 0.1 eV (6%) either way. Those are all in Si, SiGe, SiC or SiO₂, and no other material's, passivant's or step's energy was checked. r²SCAN's anharmonic X–H stretches were on average 2.6% from 12 measured ones, some of them on free surfaces. That failed our check, as it did no better between like cases than predicting no change. Against 10 measured levels of dangling bonds at Si and SiC under SiO₂, HSE06 was 0.58 eV off on average (28% of the gap). That failed our check, as it did no better between like cases than predicting no change. On Si its +1/0 levels were on average 0.31 eV too low (28%), and its 0/−1 levels 0.13 eV too high (12%). On SiC those of a C adatom over a second-layer C, which may not be the measured centre, were 2.01 eV too high (62%). Against 46 measured levels of main-group defects in bulk crystals, placed in the middle of such stacks' channels, HSE06 gave a value for 43, and was 0.13 eV off on average (7% of the gap). That missed our marks, but beat predicting no change between like cases. Against 24 measured levels of transition metals placed likewise, HSE06 was 0.18 eV off on average (13% of the gap). That passed our check. Against 9 measured levels in insulators, which are less surely assigned, HSE06 gave a value for 7, and was 0.54 eV off on average (8% of the insulator's calculated gap), mostly too low. That missed our marks, but beat predicting no change between like cases. Against 36 measured valence offsets at insulators, HSE06 was 0.73 eV off on average (36% of their size), mostly too low. That missed our marks, but beat predicting no change between like cases. HSE06's isotropic hyperfine couplings were a median of 22% from 9 measured ones. That missed our marks, but beat predicting no change between like cases."], "members": [{"member": "F", "note": "At mid-gap HSE06 has the charge −1 when bare, and 0 with the passivant. The stack was built round an H atom at this site, so a larger passivant may have less room than one that was there as the insulator grew.", "HSE06": 4.15, "HISS": 4.4, "r²SCAN": 4.31}, {"member": "H", "note": "At mid-gap HSE06 has the charge −1 when bare, and 0 with the passivant.", "HSE06": 2.72, "HISS": 2.96, "r²SCAN": 2.74}], "agreement": {"margin": 0.05, "all methods": {"on_each_member's_sign": {"agree": 2, "disagree": 0}, "on_each_pair's_order": {"agree": 1, "disagree": 0}}, "HISS against HSE06": {"on_each_member's_sign": {"agree": 2, "disagree": 0}, "on_each_pair's_order": {"agree": 1, "disagree": 0}, "mean_difference": 0.245, "mean_absolute_difference_as_percent_of_the_mean_size": 7.1, "mean_absolute_difference_in_changes_between_members_as_percent_of_their_mean_size": 0.7}, "r²SCAN against HSE06": {"on_each_member's_sign": {"agree": 2, "disagree": 0}, "on_each_pair's_order": {"agree": 1, "disagree": 0}, "mean_difference": 0.09, "mean_absolute_difference_as_percent_of_the_mean_size": 2.6, "mean_absolute_difference_in_changes_between_members_as_percent_of_their_mean_size": 9.8}}}, {"quantity": "the energy that passivation takes up, in eV, with atoms exchanged with their elements and the Fermi level at mid-gap in Ge", "methods_and_checks": ["Plane-wave PAW DFT, with waves that fade out about a cutoff of 510 eV and end at 561, the one k-point (¼, ¼, ¼) and 0.01 eV of Gaussian smearing. The meta-GGA r²SCAN and the screened hybrid HSE06 each relaxed all the atoms, at a fixed lattice. The learned potential PET-MAD proposed the forms. Each defect is in its lowest held charge, and a group such as OH is whole unless a note says otherwise. A layer's band edges are calculated apart, in the same functional on a k-mesh, and lined up by the potential at its inner atoms. They are the bulk material's, and lack a thin layer's confinement, though a monolayer's are those of the lone sheet. A crystal's have r²SCAN's shift from spin–orbit coupling, which nothing else has, and a glass's lie in the tails of its bands. Against 10 measured activation energies of H₂'s reaction with dangling bonds and of the H's loss, with zero-point terms, HSE06 was 0.35 eV off on average (16% of their size). That missed our marks, but beat predicting no change between like cases. The others' mean misses were: HISS 0.36 eV (17%), r²SCAN 0.39 eV (18%). At the Si and Ge of a channel, its barriers counted from H₂ in the gas were on average 0.33 eV too low (21%), and its energies to free an H atom 0.48 eV too high (18%). Some of the measured barriers count from H₂ dissolved in the oxide, which could move that first error by 0.1 eV (6%) either way. Those are all in Si, SiGe, SiC or SiO₂, and no other material's, passivant's or step's energy was checked. r²SCAN's anharmonic X–H stretches were on average 2.6% from 12 measured ones, some of them on free surfaces. That failed our check, as it did no better between like cases than predicting no change. Against 10 measured levels of dangling bonds at Si and SiC under SiO₂, HSE06 was 0.58 eV off on average (28% of the gap). That failed our check, as it did no better between like cases than predicting no change. On Si its +1/0 levels were on average 0.31 eV too low (28%), and its 0/−1 levels 0.13 eV too high (12%). On SiC those of a C adatom over a second-layer C, which may not be the measured centre, were 2.01 eV too high (62%). Against 46 measured levels of main-group defects in bulk crystals, placed in the middle of such stacks' channels, HSE06 gave a value for 43, and was 0.13 eV off on average (7% of the gap). That missed our marks, but beat predicting no change between like cases. Against 24 measured levels of transition metals placed likewise, HSE06 was 0.18 eV off on average (13% of the gap). That passed our check. Against 9 measured levels in insulators, which are less surely assigned, HSE06 gave a value for 7, and was 0.54 eV off on average (8% of the insulator's calculated gap), mostly too low. That missed our marks, but beat predicting no change between like cases. Against 36 measured valence offsets at insulators, HSE06 was 0.73 eV off on average (36% of their size), mostly too low. That missed our marks, but beat predicting no change between like cases. HSE06's isotropic hyperfine couplings were a median of 22% from 9 measured ones. That missed our marks, but beat predicting no change between like cases."], "members": [{"member": "F", "note": "At mid-gap HSE06 has the charge −1 when bare, and 0 with the passivant. The stack was built round an H atom at this site, so a larger passivant may have less room than one that was there as the insulator grew.", "HSE06": -3.38, "HISS": -3.75, "r²SCAN": -3.46}, {"member": "H", "note": "At mid-gap HSE06 has the charge −1 when bare, and 0 with the passivant.", "HSE06": -0.46, "HISS": -0.69, "r²SCAN": -0.41}], "agreement": {"margin": 0.05, "all methods": {"on_each_member's_sign": {"agree": 2, "disagree": 0}, "on_each_pair's_order": {"agree": 1, "disagree": 0}}, "HISS against HSE06": {"on_each_member's_sign": {"agree": 2, "disagree": 0}, "on_each_pair's_order": {"agree": 1, "disagree": 0}, "mean_difference": -0.3, "mean_absolute_difference_as_percent_of_the_mean_size": 15.6, "mean_absolute_difference_in_changes_between_members_as_percent_of_their_mean_size": 4.8}, "r²SCAN against HSE06": {"on_each_member's_sign": {"agree": 2, "disagree": 0}, "on_each_pair's_order": {"agree": 1, "disagree": 0}, "mean_difference": -0.015, "mean_absolute_difference_as_percent_of_the_mean_size": 3.4, "mean_absolute_difference_in_changes_between_members_as_percent_of_their_mean_size": 4.5}}}]}